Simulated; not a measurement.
{"material": "amorphous B₂Ba₂O₅ on 4H-SiC", "family": "amorphous insulators on GaN and silicon carbide", "design": {"channel": "4H-SiC", "host": "B", "guest": "Ba", "share": 0.5, "nitrogen": 0}, "what": "one periodic stack of amorphous B₂Ba₂O₅ and 4H-SiC(0001), with two interfaces", "formula": "Ba22B22C120H24O67Si120", "method": "Quenched from the melt with the learned potential PET-MAD, and partly relaxed in r²SCAN with the channel's inner planes held. The barriers use this stack's line-up, HSE06 edges for the channel, and dielectric-dependent PBE0 edges for the vibrating glass. The channel is two mirrored halves, whose backs are capped with hydrogen and face each other across a gap.", "check_against_measurements": {"summary": "Barriers for holes were compared with 18 photoemission values from three groups, mostly of simple oxides on GaN. A change of insulator within one group's values was 0.63 eV off, against 1.03 eV for predicting no change, but among the metal oxides alone it was hardly better than predicting no change. Barriers for electrons failed the same check (1.6 eV off, no better than no change), and oxynitrides, the interface's own dipole and the other properties are unchecked.", "properties": {"barrier for holes": {"bar": "missed, with an error in a change of 0.63 eV, where 0.5 was allowed and predicting no change gives 1.03", "least_change_taken_as_resolved": "0.65 eV"}}, "failed": {"barrier for electrons": "an error in a change of 1.63 eV, against a bar of 0.50 and 1.60 for predicting no change"}}, "known_limit": "Against 12 measured cases on GaN and SiC, ten of this method's conduction edges were within about 0.8 eV, as often high as low. MgO's was about 3 eV too low, and that of an oxide of Al and Ti 1.5 eV too high. So a change in the barrier for electrons between insulators was no better than predicting none.", "caveats": ["By our own rule, a cell is partly crystallised if its cations' strongest Bragg peak is over half a perfect crystal's. Glassy ones have 0.15 to 0.4 of it, and some lie between.", "The hybrid's gaps of these glasses can miss those of real films by about 2 eV either way. Silica's is 9.9 eV against a measured 8.9 (Afanas'ev and Stesmans, 2000), and MgO's barriers on GaN are 2.3 eV for holes and 0.1 for electrons, against a measured 1.2 and 2.8 (Supardan and colleagues, 2019)."], "quench_ps": 13.8, "partly_crystallised": false, "strongest_bragg_peak_of_the_cations": 0.149, "barriers_ev": {"electrons": 0.22, "holes": 2.595}, "r2scan_gap_at_one_k_point_ev": 1.691, "largest_force_left_ev_angstrom": 0.117, "structure_from_learned_potential": {"lattice_angstrom": [[9.228, 5.328, 0.0], [-9.228, 5.328, 0.0], [0.0, 0.0, 51.262]], "sites_fractional": [["Si", 0.0059, 0.51, 0.538], ["Si", 0.1683, 0.8369, 0.5244], ["Si", 0.0058, 0.0078, 0.5369], ["Si", 0.163, 0.3383, 0.5367], ["Si", 0.3368, 0.6685, 0.5241], ["Si", 0.336, 0.1675, 0.536], ["Si", 0.5006, 0.5006, 0.5366], ["Si", 0.6693, 0.8315, 0.5365], ["Si", 0.4891, 0.988, 0.5358], ["Si", 0.6677, 0.3389, 0.5371], ["Si", 0.8338, 0.6675, 0.536], ["Si", 0.8266, 0.1663, 0.5384], ["C", 0.169, 0.6689, 0.5205], ["C", 0.3348, 0.0027, 0.5209], ["C", 0.1698, 0.1723, 0.5235], ["C", 0.3329, 0.4996, 0.522], ["C", 0.5048, 0.8343, 0.5212], ["C", 0.5, 0.335, 0.5231], ["C", 0.667, 0.666, 0.5229], ["C", 0.8349, 0.0016, 0.5241], ["C", 0.6588, 0.163, 0.5245], ["C", 0.8372, 0.503, 0.5235], ["C", 0.0007, 0.8364, 0.5224], ["C", 0.9961, 0.3365, 0.5244], ["Si", 0.1654, 0.6654, 0.4835], ["Si", 0.3352, 0.0026, 0.4844], ["Si", 0.1666, 0.1681, 0.4865], ["Si", 0.3335, 0.4982, 0.4848], ["Si", 0.5031, 0.8352, 0.4845], ["Si", 0.5005, 0.3342, 0.4864], ["Si", 0.6668, 0.6659, 0.4863], ["Si", 0.8342, 0.001, 0.4869], ["Si", 0.6657, 0.1666, 0.487], ["Si", 0.8331, 0.4991, 0.4866], ["Si", 0.9986, 0.8342, 0.4849], ["Si", 0.9976, 0.3328, 0.4871], ["C", 0.1667, 0.5, 0.4733], ["C", 0.3333, 0.8333, 0.4733], ["C", 0.1667, 1.0, 0.4733], ["C", 0.3333, 0.3333, 0.4733], ["C", 0.5, 0.6667, 0.4733], ["C", 0.5, 0.1667, 0.4733], ["C", 0.6667, 0.5, 0.4733], ["C", 0.8333, 0.8333, 0.4733], ["C", 0.6667, 1.0, 0.4733], ["C", 0.8333, 0.3333, 0.4733], ["C", 0.0, 0.6667, 0.4733], ["C", 0.0, 0.1667, 0.4733], ["Si", 0.1667, 0.5, 0.4364], ["Si", 0.3333, 0.8333, 0.4364], ["Si", 0.1667, 1.0, 0.4364], ["Si", 0.3333, 0.3333, 0.4364], ["Si", 0.5, 0.6667, 0.4364], ["Si", 0.5, 0.1667, 0.4364], ["Si", 0.6667, 0.5, 0.4364], ["Si", 0.8333, 0.8333, 0.4364], ["Si", 0.6667, 1.0, 0.4364], ["Si", 0.8333, 0.3333, 0.4364], ["Si", 0.0, 0.6667, 0.4364], ["Si", 0.0, 0.1667, 0.4364], ["C", 0.1667, 0.6667, 0.4241], ["C", 0.3333, 0.0, 0.4241], ["C", 0.1667, 0.1667, 0.4241], ["C", 0.3333, 0.5, 0.4241], ["C", 0.5, 0.8333, 0.4241], ["C", 0.5, 0.3333, 0.4241], ["C", 0.6667, 0.6667, 0.4241], ["C", 0.8333, 0.0, 0.4241], ["C", 0.6667, 0.1667, 0.4241], ["C", 0.8333, 0.5, 0.4241], ["C", 0.0, 0.8333, 0.4241], ["C", 0.0, 0.3333, 0.4241], ["Si", 0.1667, 0.6667, 0.3872], ["Si", 0.3333, 0.0, 0.3872], ["Si", 0.1667, 0.1667, 0.3872], ["Si", 0.3333, 0.5, 0.3872], ["Si", 0.5, 0.8333, 0.3872], ["Si", 0.5, 0.3333, 0.3872], ["Si", 0.6667, 0.6667, 0.3872], ["Si", 0.8333, 0.0, 0.3872], ["Si", 0.6667, 0.1667, 0.3872], ["Si", 0.8333, 0.5, 0.3872], ["Si", 0.0, 0.8333, 0.3872], ["Si", 0.0, 0.3333, 0.3872], ["C", 1.0, 0.5, 0.3751], ["C", 0.1667, 0.8333, 0.3751], ["C", 0.0, 0.0, 0.3751], ["C", 0.1667, 0.3333, 0.3751], ["C", 0.3333, 0.6667, 0.3751], ["C", 0.3333, 0.1667, 0.3751], ["C", 0.5, 0.5, 0.3751], ["C", 0.6667, 0.8333, 0.3751], ["C", 0.5, 1.0, 0.3751], ["C", 0.6667, 0.3333, 0.3751], ["C", 0.8333, 0.6667, 0.3751], ["C", 0.8333, 0.1667, 0.3751], ["Si", 1.0, 0.5, 0.3381], ["Si", 0.1667, 0.8333, 0.3381], ["Si", 0.0, 0.0, 0.3381], ["Si", 0.1667, 0.3333, 0.3381], ["Si", 0.3333, 0.6667, 0.3381], ["Si", 0.3333, 0.1667, 0.3381], ["Si", 0.5, 0.5, 0.3381], ["Si", 0.6667, 0.8333, 0.3381], ["Si", 0.5, 1.0, 0.3381], ["Si", 0.6667, 0.3333, 0.3381], ["Si", 0.8333, 0.6667, 0.3381], ["Si", 0.8333, 0.1667, 0.3381], ["C", 0.1667, 0.6667, 0.3258], ["C", 0.3333, 0.0, 0.3258], ["C", 0.1667, 0.1667, 0.3258], ["C", 0.3333, 0.5, 0.3258], ["C", 0.5, 0.8333, 0.3258], ["C", 0.5, 0.3333, 0.3258], ["C", 0.6667, 0.6667, 0.3258], ["C", 0.8333, 0.0, 0.3258], ["C", 0.6667, 0.1667, 0.3258], ["C", 0.8333, 0.5, 0.3258], ["C", 0.0, 0.8333, 0.3258], ["C", 0.0, 0.3333, 0.3258], ["H", 0.1667, 0.6667, 0.3049], ["H", 0.3333, 0.0, 0.3049], ["H", 0.1667, 0.1667, 0.3049], ["H", 0.3333, 0.5, 0.3049], ["H", 0.5, 0.8333, 0.3049], ["H", 0.5, 0.3333, 0.3049], ["H", 0.6667, 0.6667, 0.3049], ["H", 0.8333, 0.0, 0.3049], ["H", 0.6667, 0.1667, 0.3049], ["H", 0.8333, 0.5, 0.3049], ["H", 0.0, 0.8333, 0.3049], ["H", 0.0, 0.3333, 0.3049], ["Si", 0.0027, 0.5012, 0.9972], ["Si", 0.1669, 0.8359, 0.9972], ["Si", 0.9925, 0.9984, 0.0007], ["Si", 0.1714, 0.3373, 0.0005], ["Si", 0.3449, 0.6768, 0.0006], ["Si", 0.3314, 0.1661, 0.9976], ["Si", 0.4943, 0.4988, 0.0005], ["Si", 0.6677, 0.8375, 0.0038], ["Si", 0.5013, 0.9997, 0.0003], ["Si", 0.6685, 0.3413, 0.0004], ["Si", 0.8294, 0.6623, 0.9996], ["Si", 0.8343, 0.1648, 0.0007], ["C", 0.1702, 0.6691, 0.0104], ["C", 0.3339, 0.001, 0.0111], ["C", 0.1642, 0.1656, 0.0117], ["C", 0.3337, 0.5046, 0.0131], ["C", 0.5032, 0.8382, 0.0147], ["C", 0.4983, 0.3339, 0.012], ["C", 0.6643, 0.666, 0.0121], ["C", 0.8331, 0.0017, 0.0147], ["C", 0.668, 0.171, 0.0111], ["C", 0.8376, 0.5022, 0.0124], ["C", 0.9975, 0.8323, 0.0109], ["C", 0.0012, 0.3342, 0.0111], ["Si", 0.1671, 0.6671, 0.0481], ["Si", 0.3331, 0.0001, 0.0483], ["Si", 0.1663, 0.1662, 0.0487], ["Si", 0.3332, 0.5009, 0.0495], ["Si", 0.4998, 0.834, 0.0503], ["Si", 0.4993, 0.3329, 0.0488], ["Si", 0.6662, 0.6659, 0.0492], ["Si", 0.8338, 0.0008, 0.0504], ["Si", 0.6667, 0.1676, 0.0487], ["Si", 0.8348, 0.5007, 0.0489], ["Si", 0.9999, 0.8329, 0.0484], ["Si", 0.0003, 0.3339, 0.0486], ["C", 0.1667, 0.5, 0.0613], ["C", 0.3333, 0.8333, 0.0613], ["C", 0.1667, 1.0, 0.0613], ["C", 0.3333, 0.3333, 0.0613], ["C", 0.5, 0.6667, 0.0613], ["C", 0.5, 0.1667, 0.0613], ["C", 0.6667, 0.5, 0.0613], ["C", 0.8333, 0.8333, 0.0613], ["C", 0.6667, 1.0, 0.0613], ["C", 0.8333, 0.3333, 0.0613], ["C", 0.0, 0.6667, 0.0613], ["C", 0.0, 0.1667, 0.0613], ["Si", 0.1667, 0.5, 0.0982], ["Si", 0.3333, 0.8333, 0.0982], ["Si", 0.1667, 1.0, 0.0982], ["Si", 0.3333, 0.3333, 0.0982], ["Si", 0.5, 0.6667, 0.0982], ["Si", 0.5, 0.1667, 0.0982], ["Si", 0.6667, 0.5, 0.0982], ["Si", 0.8333, 0.8333, 0.0982], ["Si", 0.6667, 1.0, 0.0982], ["Si", 0.8333, 0.3333, 0.0982], ["Si", 0.0, 0.6667, 0.0982], ["Si", 0.0, 0.1667, 0.0982], ["C", 0.1667, 0.6667, 0.1105], ["C", 0.3333, 0.0, 0.1105], ["C", 0.1667, 0.1667, 0.1105], ["C", 0.3333, 0.5, 0.1105], ["C", 0.5, 0.8333, 0.1105], ["C", 0.5, 0.3333, 0.1105], ["C", 0.6667, 0.6667, 0.1105], ["C", 0.8333, 0.0, 0.1105], ["C", 0.6667, 0.1667, 0.1105], ["C", 0.8333, 0.5, 0.1105], ["C", 0.0, 0.8333, 0.1105], ["C", 0.0, 0.3333, 0.1105], ["Si", 0.1667, 0.6667, 0.1474], ["Si", 0.3333, 0.0, 0.1474], ["Si", 0.1667, 0.1667, 0.1474], ["Si", 0.3333, 0.5, 0.1474], ["Si", 0.5, 0.8333, 0.1474], ["Si", 0.5, 0.3333, 0.1474], ["Si", 0.6667, 0.6667, 0.1474], ["Si", 0.8333, 0.0, 0.1474], ["Si", 0.6667, 0.1667, 0.1474], ["Si", 0.8333, 0.5, 0.1474], ["Si", 0.0, 0.8333, 0.1474], ["Si", 0.0, 0.3333, 0.1474], ["C", 1.0, 0.5, 0.1595], ["C", 0.1667, 0.8333, 0.1595], ["C", 0.0, 0.0, 0.1595], ["C", 0.1667, 0.3333, 0.1595], ["C", 0.3333, 0.6667, 0.1595], ["C", 0.3333, 0.1667, 0.1595], ["C", 0.5, 0.5, 0.1595], ["C", 0.6667, 0.8333, 0.1595], ["C", 0.5, 1.0, 0.1595], ["C", 0.6667, 0.3333, 0.1595], ["C", 0.8333, 0.6667, 0.1595], ["C", 0.8333, 0.1667, 0.1595], ["Si", 1.0, 0.5, 0.1965], ["Si", 0.1667, 0.8333, 0.1965], ["Si", 0.0, 0.0, 0.1965], ["Si", 0.1667, 0.3333, 0.1965], ["Si", 0.3333, 0.6667, 0.1965], ["Si", 0.3333, 0.1667, 0.1965], ["Si", 0.5, 0.5, 0.1965], ["Si", 0.6667, 0.8333, 0.1965], ["Si", 0.5, 1.0, 0.1965], ["Si", 0.6667, 0.3333, 0.1965], ["Si", 0.8333, 0.6667, 0.1965], ["Si", 0.8333, 0.1667, 0.1965], ["C", 0.1667, 0.6667, 0.2088], ["C", 0.3333, 0.0, 0.2088], ["C", 0.1667, 0.1667, 0.2088], ["C", 0.3333, 0.5, 0.2088], ["C", 0.5, 0.8333, 0.2088], ["C", 0.5, 0.3333, 0.2088], ["C", 0.6667, 0.6667, 0.2088], ["C", 0.8333, 0.0, 0.2088], ["C", 0.6667, 0.1667, 0.2088], ["C", 0.8333, 0.5, 0.2088], ["C", 0.0, 0.8333, 0.2088], ["C", 0.0, 0.3333, 0.2088], ["H", 0.1667, 0.6667, 0.2296], ["H", 0.3333, 0.0, 0.2296], ["H", 0.1667, 0.1667, 0.2296], ["H", 0.3333, 0.5, 0.2296], ["H", 0.5, 0.8333, 0.2296], ["H", 0.5, 0.3333, 0.2296], ["H", 0.6667, 0.6667, 0.2296], ["H", 0.8333, 0.0, 0.2296], ["H", 0.6667, 0.1667, 0.2296], ["H", 0.8333, 0.5, 0.2296], ["H", 0.0, 0.8333, 0.2296], ["H", 0.0, 0.3333, 0.2296], ["O", 0.4687, 0.4886, 0.9687], ["O", 0.7713, 0.7552, 0.807], ["O", 0.0856, 0.3107, 0.839], ["B", 0.6317, 0.3449, 0.6492], ["Ba", 0.6849, 0.5601, 0.6026], ["Ba", 0.3851, 0.673, 0.5869], ["O", 0.1284, 0.2714, 0.794], ["O", 0.6558, 0.1338, 0.708], ["B", 0.0473, 0.1126, 0.6617], ["B", 0.5208, 0.8511, 0.8655], ["Ba", 0.2884, 0.4338, 0.7548], ["O", 0.5112, 0.7236, 0.8691], ["O", 0.5446, 0.8566, 0.9322], ["O", 0.4639, 0.9198, 0.881], ["O", 0.4857, 0.5022, 0.5678], ["O", 0.2865, 0.3743, 0.8672], ["O", 0.7084, 0.4915, 0.9288], ["O", 0.1765, 0.3658, 0.5673], ["O", 0.6447, 0.4236, 0.7226], ["B", 0.508, 0.3131, 0.724], ["B", 0.6768, 0.9534, 0.9219], ["O", 0.1052, 0.1877, 0.6395], ["O", 0.0549, 0.5724, 0.567], ["B", 0.0242, 0.7836, 0.7435], ["B", 0.8953, 0.6199, 0.8907], ["B", 0.0454, 0.2227, 0.8157], ["O", 0.6693, 0.3561, 0.5682], ["O", 0.3984, 0.713, 0.969], ["O", 0.0362, 0.6615, 0.736], ["O", 0.8308, 0.1329, 0.9689], ["O", 0.0983, 0.1623, 0.6859], ["Ba", 0.8082, 0.3099, 0.9299], ["B", 0.1481, 0.2725, 0.8622], ["Ba", 0.201, 0.6947, 0.9343], ["B", 0.2474, 0.9076, 0.6506], ["O", 0.8086, 0.1568, 0.5695], ["O", 0.4983, 0.6821, 0.6694], ["O", 0.5748, 0.8129, 0.6284], ["Ba", 0.2729, 0.2709, 0.5989], ["Ba", 0.5897, 0.0038, 0.6625], ["B", 0.6454, 0.6627, 0.7995], ["Ba", 0.2017, 0.02, 0.7074], ["O", 0.946, 0.9867, 0.9691], ["O", 0.4372, 0.9316, 0.5653], ["O", 0.7025, 0.2663, 0.6499], ["O", 0.6158, 0.9477, 0.8455], ["O", 0.1151, 0.8846, 0.7611], ["Ba", 0.113, 0.831, 0.5867], ["Ba", 0.846, 0.9111, 0.8558], ["O", 0.318, 0.9073, 0.6731], ["O", 0.5162, 0.5709, 0.7937], ["B", 0.5018, 0.6847, 0.6419], ["O", 0.8509, 0.6906, 0.5667], ["O", 0.5174, 0.6861, 0.7312], ["O", 0.6752, 0.4655, 0.6651], ["O", 0.8271, 0.6748, 0.88], ["Ba", 0.3176, 0.705, 0.7001], ["Ba", 0.5223, 0.514, 0.8967], ["O", 0.0006, 0.4936, 0.9657], ["B", 0.7233, 0.5028, 0.9545], ["O", 0.2974, 0.9174, 0.6264], ["O", 0.9255, 0.8014, 0.6244], ["O", 0.5721, 0.0748, 0.8115], ["Ba", 0.3663, 0.9205, 0.7748], ["Ba", 0.7794, 0.2349, 0.8394], ["B", 0.5253, 0.8513, 0.9603], ["O", 0.6478, 0.8207, 0.5675], ["O", 0.9738, 0.5702, 0.899], ["O", 0.0592, 0.1472, 0.8748], ["Ba", 0.5656, 0.1434, 0.5966], ["Ba", 0.9307, 0.9774, 0.7734], ["Ba", 0.1475, 0.1236, 0.9307], ["O", 0.4406, 0.9342, 0.7259], ["O", 0.1624, 0.8363, 0.9661], ["O", 0.9164, 0.0955, 0.8175], ["B", 0.5307, 0.0786, 0.7213], ["O", 0.2013, 0.3555, 0.9686], ["O", 0.6936, 0.0407, 0.901], ["O", 0.3851, 0.3208, 0.7189], ["O", 0.3415, 0.1409, 0.5667], ["O", 0.022, 0.0078, 0.5681], ["O", 0.2149, 0.6408, 0.7636], ["O", 0.4258, 0.5552, 0.6285], ["O", 0.6556, 0.8917, 0.7628], ["B", 0.1168, 0.593, 0.7439], ["O", 0.5139, 0.3047, 0.6326], ["O", 0.6178, 0.1887, 0.8811], ["O", 0.1144, 0.9039, 0.6573], ["O", 0.9298, 0.9615, 0.6582], ["B", 0.9875, 0.8842, 0.6451], ["O", 0.3996, 0.8225, 0.8203], ["Ba", 0.8373, 0.9882, 0.6011], ["B", 0.5847, 0.7929, 0.7466], ["B", 0.5228, 0.9484, 0.8241], ["Ba", 0.3624, 0.3696, 0.6663], ["O", 0.6723, 0.8657, 0.9713], ["B", 0.5831, 0.0556, 0.8873], ["Ba", 0.3236, 0.5575, 0.829], ["O", 0.1027, 0.4869, 0.7268], ["O", 0.7966, 0.6329, 0.9681], ["O", 0.3282, 0.402, 0.9296], ["O", 0.6776, 0.3693, 0.9684], ["O", 0.9302, 0.81, 0.7296], ["O", 0.5141, 0.9741, 0.9689], ["B", 0.8205, 0.9952, 0.9605], ["B", 0.3366, 0.4154, 0.9555], ["O", 0.321, 0.1681, 0.9667], ["Ba", 0.7157, 0.6697, 0.6964], ["Ba", 0.8346, 0.3898, 0.6989], ["O", 0.8073, 0.9836, 0.9326], ["O", 0.4747, 0.1671, 0.7309]]}, "structure_after_r2scan": {"lattice_angstrom": [[9.228, 5.328, 0.0], [-9.228, 5.328, 0.0], [0.0, 0.0, 51.262]], "sites_fractional": [["Si", 0.0046, 0.5072, 0.5374], ["Si", 0.1679, 0.8355, 0.5249], ["Si", 0.0059, 0.0056, 0.5367], ["Si", 0.1633, 0.3371, 0.5363], ["Si", 0.3355, 0.6674, 0.5246], ["Si", 0.337, 0.1661, 0.5356], ["Si", 0.5001, 0.4987, 0.5359], ["Si", 0.6668, 0.829, 0.5362], ["Si", 0.487, 0.9849, 0.5355], ["Si", 0.6679, 0.3379, 0.5363], ["Si", 0.8328, 0.6659, 0.5359], ["Si", 0.8279, 0.1639, 0.5381], ["C", 0.1679, 0.6675, 0.5203], ["C", 0.3338, 0.0008, 0.5208], ["C", 0.17, 0.171, 0.5236], ["C", 0.3327, 0.4991, 0.522], ["C", 0.5037, 0.8326, 0.5211], ["C", 0.5004, 0.3339, 0.5228], ["C", 0.6666, 0.6647, 0.5228], ["C", 0.8345, 0.9995, 0.5242], ["C", 0.6593, 0.1617, 0.5248], ["C", 0.8367, 0.5019, 0.5232], ["C", 0.0, 0.8348, 0.5225], ["C", 0.9958, 0.3342, 0.5243], ["Si", 0.1655, 0.6653, 0.4834], ["Si", 0.3347, 0.002, 0.4843], ["Si", 0.1667, 0.1679, 0.4866], ["Si", 0.3336, 0.4986, 0.4848], ["Si", 0.5026, 0.8345, 0.4844], ["Si", 0.5005, 0.334, 0.4862], ["Si", 0.6668, 0.6655, 0.4862], ["Si", 0.8342, 0.0004, 0.4869], ["Si", 0.6654, 0.1659, 0.4871], ["Si", 0.8331, 0.499, 0.4865], ["Si", 0.9988, 0.8339, 0.485], ["Si", 0.9974, 0.3323, 0.487], ["C", 0.1667, 0.5, 0.4733], ["C", 0.3333, 0.8333, 0.4733], ["C", 0.1667, 1.0, 0.4733], ["C", 0.3333, 0.3333, 0.4733], ["C", 0.5, 0.6667, 0.4733], ["C", 0.5, 0.1667, 0.4733], ["C", 0.6667, 0.5, 0.4733], ["C", 0.8333, 0.8333, 0.4733], ["C", 0.6667, 1.0, 0.4733], ["C", 0.8333, 0.3333, 0.4733], ["C", 0.0, 0.6667, 0.4733], ["C", 0.0, 0.1667, 0.4733], ["Si", 0.1667, 0.5, 0.4364], ["Si", 0.3333, 0.8333, 0.4364], ["Si", 0.1667, 1.0, 0.4364], ["Si", 0.3333, 0.3333, 0.4364], ["Si", 0.5, 0.6667, 0.4364], ["Si", 0.5, 0.1667, 0.4364], ["Si", 0.6667, 0.5, 0.4364], ["Si", 0.8333, 0.8333, 0.4364], ["Si", 0.6667, 1.0, 0.4364], ["Si", 0.8333, 0.3333, 0.4364], ["Si", 0.0, 0.6667, 0.4364], ["Si", 0.0, 0.1667, 0.4364], ["C", 0.1667, 0.6667, 0.4241], ["C", 0.3333, 0.0, 0.4241], ["C", 0.1667, 0.1667, 0.4241], ["C", 0.3333, 0.5, 0.4241], ["C", 0.5, 0.8333, 0.4241], ["C", 0.5, 0.3333, 0.4241], ["C", 0.6667, 0.6667, 0.4241], ["C", 0.8333, 0.0, 0.4241], ["C", 0.6667, 0.1667, 0.4241], ["C", 0.8333, 0.5, 0.4241], ["C", 0.0, 0.8333, 0.4241], ["C", 0.0, 0.3333, 0.4241], ["Si", 0.1667, 0.6667, 0.3872], ["Si", 0.3333, 0.0, 0.3872], ["Si", 0.1667, 0.1667, 0.3872], ["Si", 0.3333, 0.5, 0.3872], ["Si", 0.5, 0.8333, 0.3872], ["Si", 0.5, 0.3333, 0.3872], ["Si", 0.6667, 0.6667, 0.3872], ["Si", 0.8333, 0.0, 0.3872], ["Si", 0.6667, 0.1667, 0.3872], ["Si", 0.8333, 0.5, 0.3872], ["Si", 0.0, 0.8333, 0.3872], ["Si", 0.0, 0.3333, 0.3872], ["C", 1.0, 0.5, 0.3751], ["C", 0.1667, 0.8333, 0.3751], ["C", 0.0, 0.0, 0.3751], ["C", 0.1667, 0.3333, 0.3751], ["C", 0.3333, 0.6667, 0.3751], ["C", 0.3333, 0.1667, 0.3751], ["C", 0.5, 0.5, 0.3751], ["C", 0.6667, 0.8333, 0.3751], ["C", 0.5, 1.0, 0.3751], ["C", 0.6667, 0.3333, 0.3751], ["C", 0.8333, 0.6667, 0.3751], ["C", 0.8333, 0.1667, 0.3751], ["Si", 1.0, 0.5, 0.3381], ["Si", 0.1667, 0.8333, 0.3381], ["Si", 0.0, 0.0, 0.3381], ["Si", 0.1667, 0.3333, 0.3381], ["Si", 0.3333, 0.6667, 0.3381], ["Si", 0.3333, 0.1667, 0.3381], ["Si", 0.5, 0.5, 0.3381], ["Si", 0.6667, 0.8333, 0.3381], ["Si", 0.5, 1.0, 0.3381], ["Si", 0.6667, 0.3333, 0.3381], ["Si", 0.8333, 0.6667, 0.3381], ["Si", 0.8333, 0.1667, 0.3381], ["C", 0.1667, 0.6667, 0.3258], ["C", 0.3333, 0.0, 0.3258], ["C", 0.1667, 0.1667, 0.3258], ["C", 0.3333, 0.5, 0.3258], ["C", 0.5, 0.8333, 0.3258], ["C", 0.5, 0.3333, 0.3258], ["C", 0.6667, 0.6667, 0.3258], ["C", 0.8333, 0.0, 0.3258], ["C", 0.6667, 0.1667, 0.3258], ["C", 0.8333, 0.5, 0.3258], ["C", 0.0, 0.8333, 0.3258], ["C", 0.0, 0.3333, 0.3258], ["H", 0.1667, 0.6667, 0.3049], ["H", 0.3333, 0.0, 0.3049], ["H", 0.1667, 0.1667, 0.3049], ["H", 0.3333, 0.5, 0.3049], ["H", 0.5, 0.8333, 0.3049], ["H", 0.5, 0.3333, 0.3049], ["H", 0.6667, 0.6667, 0.3049], ["H", 0.8333, 0.0, 0.3049], ["H", 0.6667, 0.1667, 0.3049], ["H", 0.8333, 0.5, 0.3049], ["H", 0.0, 0.8333, 0.3049], ["H", 0.0, 0.3333, 0.3049], ["Si", 0.9988, 0.4962, 0.9978], ["Si", 0.1657, 0.8341, 0.9967], ["Si", 0.9915, 0.9962, 0.001], ["Si", 0.1695, 0.3346, 0.0005], ["Si", 0.344, 0.6746, 0.0005], ["Si", 0.3319, 0.1643, 0.9983], ["Si", 0.4923, 0.4953, 0.0], ["Si", 0.6667, 0.8349, 0.0037], ["Si", 0.5005, 0.9984, 0.0002], ["Si", 0.6671, 0.3388, 0.0007], ["Si", 0.8285, 0.6601, 0.9995], ["Si", 0.8338, 0.163, 0.0013], ["C", 0.1685, 0.6668, 0.0098], ["C", 0.3328, 0.9983, 0.011], ["C", 0.1637, 0.1637, 0.0116], ["C", 0.3329, 0.5027, 0.0128], ["C", 0.5024, 0.8365, 0.0145], ["C", 0.4979, 0.3324, 0.0122], ["C", 0.6631, 0.6636, 0.0116], ["C", 0.8319, 0.9992, 0.0148], ["C", 0.6672, 0.1691, 0.0112], ["C", 0.8359, 0.5003, 0.0126], ["C", 0.9969, 0.8303, 0.0107], ["C", 0.0005, 0.3319, 0.0115], ["Si", 0.1669, 0.6667, 0.048], ["Si", 0.3329, 0.9994, 0.0483], ["Si", 0.166, 0.1657, 0.0487], ["Si", 0.3331, 0.5007, 0.0493], ["Si", 0.4997, 0.8337, 0.0502], ["Si", 0.4993, 0.3329, 0.0489], ["Si", 0.6657, 0.6653, 0.0491], ["Si", 0.8335, 0.0002, 0.0504], ["Si", 0.6664, 0.1673, 0.0489], ["Si", 0.8344, 0.5004, 0.049], ["Si", 0.9998, 0.8324, 0.0484], ["Si", 0.0003, 0.3334, 0.0488], ["C", 0.1667, 0.5, 0.0613], ["C", 0.3333, 0.8333, 0.0613], ["C", 0.1667, 1.0, 0.0613], ["C", 0.3333, 0.3333, 0.0613], ["C", 0.5, 0.6667, 0.0613], ["C", 0.5, 0.1667, 0.0613], ["C", 0.6667, 0.5, 0.0613], ["C", 0.8333, 0.8333, 0.0613], ["C", 0.6667, 1.0, 0.0613], ["C", 0.8333, 0.3333, 0.0613], ["C", 0.0, 0.6667, 0.0613], ["C", 0.0, 0.1667, 0.0613], ["Si", 0.1667, 0.5, 0.0982], ["Si", 0.3333, 0.8333, 0.0982], ["Si", 0.1667, 1.0, 0.0982], ["Si", 0.3333, 0.3333, 0.0982], ["Si", 0.5, 0.6667, 0.0982], ["Si", 0.5, 0.1667, 0.0982], ["Si", 0.6667, 0.5, 0.0982], ["Si", 0.8333, 0.8333, 0.0982], ["Si", 0.6667, 1.0, 0.0982], ["Si", 0.8333, 0.3333, 0.0982], ["Si", 0.0, 0.6667, 0.0982], ["Si", 0.0, 0.1667, 0.0982], ["C", 0.1667, 0.6667, 0.1105], ["C", 0.3333, 0.0, 0.1105], ["C", 0.1667, 0.1667, 0.1105], ["C", 0.3333, 0.5, 0.1105], ["C", 0.5, 0.8333, 0.1105], ["C", 0.5, 0.3333, 0.1105], ["C", 0.6667, 0.6667, 0.1105], ["C", 0.8333, 0.0, 0.1105], ["C", 0.6667, 0.1667, 0.1105], ["C", 0.8333, 0.5, 0.1105], ["C", 0.0, 0.8333, 0.1105], ["C", 0.0, 0.3333, 0.1105], ["Si", 0.1667, 0.6667, 0.1474], ["Si", 0.3333, 0.0, 0.1474], ["Si", 0.1667, 0.1667, 0.1474], ["Si", 0.3333, 0.5, 0.1474], ["Si", 0.5, 0.8333, 0.1474], ["Si", 0.5, 0.3333, 0.1474], ["Si", 0.6667, 0.6667, 0.1474], ["Si", 0.8333, 0.0, 0.1474], ["Si", 0.6667, 0.1667, 0.1474], ["Si", 0.8333, 0.5, 0.1474], ["Si", 0.0, 0.8333, 0.1474], ["Si", 0.0, 0.3333, 0.1474], ["C", 1.0, 0.5, 0.1595], ["C", 0.1667, 0.8333, 0.1595], ["C", 0.0, 0.0, 0.1595], ["C", 0.1667, 0.3333, 0.1595], ["C", 0.3333, 0.6667, 0.1595], ["C", 0.3333, 0.1667, 0.1595], ["C", 0.5, 0.5, 0.1595], ["C", 0.6667, 0.8333, 0.1595], ["C", 0.5, 1.0, 0.1595], ["C", 0.6667, 0.3333, 0.1595], ["C", 0.8333, 0.6667, 0.1595], ["C", 0.8333, 0.1667, 0.1595], ["Si", 1.0, 0.5, 0.1965], ["Si", 0.1667, 0.8333, 0.1965], ["Si", 0.0, 0.0, 0.1965], ["Si", 0.1667, 0.3333, 0.1965], ["Si", 0.3333, 0.6667, 0.1965], ["Si", 0.3333, 0.1667, 0.1965], ["Si", 0.5, 0.5, 0.1965], ["Si", 0.6667, 0.8333, 0.1965], ["Si", 0.5, 1.0, 0.1965], ["Si", 0.6667, 0.3333, 0.1965], ["Si", 0.8333, 0.6667, 0.1965], ["Si", 0.8333, 0.1667, 0.1965], ["C", 0.1667, 0.6667, 0.2088], ["C", 0.3333, 0.0, 0.2088], ["C", 0.1667, 0.1667, 0.2088], ["C", 0.3333, 0.5, 0.2088], ["C", 0.5, 0.8333, 0.2088], ["C", 0.5, 0.3333, 0.2088], ["C", 0.6667, 0.6667, 0.2088], ["C", 0.8333, 0.0, 0.2088], ["C", 0.6667, 0.1667, 0.2088], ["C", 0.8333, 0.5, 0.2088], ["C", 0.0, 0.8333, 0.2088], ["C", 0.0, 0.3333, 0.2088], ["H", 0.1667, 0.6667, 0.2296], ["H", 0.3333, 0.0, 0.2296], ["H", 0.1667, 0.1667, 0.2296], ["H", 0.3333, 0.5, 0.2296], ["H", 0.5, 0.8333, 0.2296], ["H", 0.5, 0.3333, 0.2296], ["H", 0.6667, 0.6667, 0.2296], ["H", 0.8333, 0.0, 0.2296], ["H", 0.6667, 0.1667, 0.2296], ["H", 0.8333, 0.5, 0.2296], ["H", 0.0, 0.8333, 0.2296], ["H", 0.0, 0.3333, 0.2296], ["O", 0.4631, 0.4779, 0.968], ["O", 0.7389, 0.6949, 0.8086], ["O", 0.0609, 0.2399, 0.8434], ["B", 0.6213, 0.3089, 0.6489], ["Ba", 0.6752, 0.544, 0.6017], ["Ba", 0.3757, 0.6543, 0.5864], ["O", 0.1058, 0.2205, 0.7976], ["O", 0.6117, 0.0668, 0.7055], ["B", 0.0324, 0.0772, 0.6613], ["B", 0.4971, 0.782, 0.8656], ["Ba", 0.2518, 0.3752, 0.7559], ["O", 0.4812, 0.6524, 0.8695], ["O", 0.5451, 0.8554, 0.9322], ["O", 0.4411, 0.8544, 0.8804], ["O", 0.4839, 0.4969, 0.5672], ["O", 0.2759, 0.3023, 0.8676], ["O", 0.7217, 0.484, 0.9285], ["O", 0.177, 0.3653, 0.567], ["O", 0.6055, 0.3548, 0.7221], ["B", 0.4697, 0.2447, 0.725], ["B", 0.6775, 0.9297, 0.9206], ["O", 0.0964, 0.1501, 0.6391], ["O", 0.0539, 0.5676, 0.5666], ["B", 0.9869, 0.7236, 0.7449], ["B", 0.8753, 0.5576, 0.8917], ["B", 0.0236, 0.1617, 0.8191], ["O", 0.6724, 0.3558, 0.5676], ["O", 0.3983, 0.7126, 0.9688], ["O", 0.9956, 0.6008, 0.7369], ["O", 0.8317, 0.1305, 0.9694], ["O", 0.081, 0.1278, 0.6856], ["Ba", 0.7835, 0.2719, 0.9323], ["B", 0.1363, 0.1998, 0.8646], ["Ba", 0.1822, 0.6605, 0.9367], ["B", 0.2151, 0.8536, 0.6538], ["O", 0.8126, 0.152, 0.5694], ["O", 0.4746, 0.6345, 0.6697], ["O", 0.5616, 0.7666, 0.6288], ["Ba", 0.2624, 0.2564, 0.5977], ["Ba", 0.5435, 0.9548, 0.6584], ["B", 0.6131, 0.6041, 0.8009], ["Ba", 0.1597, 0.9683, 0.7089], ["O", 0.9436, 0.9821, 0.9693], ["O", 0.436, 0.9279, 0.5652], ["O", 0.6894, 0.2274, 0.6495], ["O", 0.5908, 0.8742, 0.8452], ["O", 0.077, 0.8219, 0.7629], ["Ba", 0.1082, 0.8172, 0.5867], ["Ba", 0.8272, 0.8508, 0.8589], ["O", 0.2818, 0.8566, 0.6772], ["O", 0.4856, 0.5108, 0.7945], ["B", 0.4815, 0.6384, 0.6421], ["O", 0.8478, 0.6869, 0.5668], ["O", 0.4794, 0.6227, 0.7323], ["O", 0.6656, 0.4273, 0.6655], ["O", 0.8109, 0.6099, 0.8786], ["Ba", 0.2885, 0.6495, 0.7003], ["Ba", 0.5075, 0.4552, 0.8971], ["O", 0.9892, 0.4808, 0.9662], ["B", 0.7318, 0.4978, 0.9545], ["O", 0.2721, 0.8586, 0.6304], ["O", 0.9136, 0.7773, 0.623], ["O", 0.5509, 0.0052, 0.8117], ["Ba", 0.331, 0.8593, 0.7761], ["Ba", 0.7517, 0.1659, 0.8407], ["B", 0.5248, 0.8515, 0.9603], ["O", 0.6418, 0.8152, 0.5672], ["O", 0.9557, 0.5085, 0.8994], ["O", 0.0552, 0.0725, 0.8767], ["Ba", 0.5835, 0.1436, 0.594], ["Ba", 0.8963, 0.9171, 0.7752], ["Ba", 0.1479, 0.0786, 0.933], ["O", 0.4191, 0.8694, 0.7291], ["O", 0.1606, 0.8347, 0.9652], ["O", 0.8952, 0.0333, 0.8198], ["B", 0.4961, 0.0114, 0.7215], ["O", 0.1959, 0.3482, 0.9685], ["O", 0.6849, 0.9688, 0.8946], ["O", 0.3462, 0.2543, 0.7219], ["O", 0.3473, 0.1414, 0.5663], ["O", 0.0238, 0.0049, 0.5681], ["O", 0.1772, 0.5822, 0.7638], ["O", 0.4029, 0.5108, 0.6284], ["O", 0.6247, 0.8266, 0.7636], ["B", 0.0797, 0.5351, 0.7442], ["O", 0.505, 0.2722, 0.6323], ["O", 0.5908, 0.1215, 0.8839], ["O", 0.0838, 0.8544, 0.6588], ["O", 0.9125, 0.9294, 0.6578], ["B", 0.9671, 0.8493, 0.645], ["O", 0.377, 0.7518, 0.8193], ["Ba", 0.8315, 0.97, 0.6002], ["B", 0.5476, 0.7311, 0.7473], ["B", 0.5006, 0.8765, 0.8237], ["Ba", 0.3473, 0.3237, 0.6661], ["O", 0.6719, 0.865, 0.9711], ["B", 0.5625, 0.9872, 0.8867], ["Ba", 0.2938, 0.4861, 0.8312], ["O", 0.0684, 0.4309, 0.7269], ["O", 0.7995, 0.6287, 0.9676], ["O", 0.3178, 0.3681, 0.9298], ["O", 0.6763, 0.3642, 0.9685], ["O", 0.8953, 0.7544, 0.7311], ["O", 0.515, 0.975, 0.9686], ["B", 0.8197, 0.9938, 0.9609], ["B", 0.3293, 0.3944, 0.9555], ["O", 0.3274, 0.1677, 0.9673], ["Ba", 0.6826, 0.6117, 0.6984], ["Ba", 0.8029, 0.3253, 0.6986], ["O", 0.8087, 0.9851, 0.9327], ["O", 0.4369, 0.098, 0.731]]}, "definitions": "The barrier for holes is the channel's valence edge less the insulator's, and that for electrons is the insulator's conduction edge less the channel's. By our own rule, the glass's valence edge passes over one filled level for every 20 anions, which in oxides usually puts it 0.2 to 0.7 eV under the highest, and with nitrogen can put it further. Its conduction edge passes over up to as many empty levels that are spread over fewer than ten atoms.", "run_times": ["r²SCAN and HSE06 on the channel's crystal (8 atoms): 8 s on 16 vCPUs (Intel Xeon).", "melt, quench and vibrations of the glass with PET-MAD, 6 runs (108 atoms): 2,261 to 2,433 s each on 4 vCPUs (AMD EPYC).", "r²SCAN relaxation of the glass in the DFT code, 6 runs (108 atoms): 517 to 604 s each on 16 vCPUs (AMD EPYC).", "levels of the glass in the DFT code, once with HSE06 and twice with dielectric-dependent PBE0, 6 runs (108 atoms): 249 to 600 s each on 16 vCPUs (AMD EPYC, Intel Xeon).", "melt and quench of the insulator on the channel with PET-MAD, 10 runs (279 atoms): 724 to 1,791 s each on 16 vCPUs (AMD EPYC, Intel Xeon).", "r²SCAN relaxation of the stack in the DFT code, 10 runs (375 atoms): 254 to 774 s each on 16 vCPUs (AMD EPYC, Intel Xeon)."]}